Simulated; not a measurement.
{"formula": "Ti6IrHg", "space_group": "Pm-3", "property": "magnetic ground state among collinear orders", "method": {"name": "r²SCAN", "program": "dft", "known_error": "On metals with no moment on V to Ni or in an f shell in our tests, it told rightly whether a magnet has a net moment or is an antiferromagnet in 4 of 7, gave moments to 7 of 18 that have no magnetic order, and made weak magnets' moments several times too large. Its competing phases and elements may have used any of our builds. Put on one zero, their energies agreed within 0.13 meV per atom in nine of ten, but about one magnetic run in fifty ended in another state."}, "notes": ["The moments are spins alone, and a site's is that within a sphere whose radius is about 0.4 of its atom's shortest bond.", "The values with spin–orbit coupling rest on a further run, with no atom moved and the spins started along c. All the others leave it out."], "caution": "Some of these results are doubtful; see the notes after them.", "structure": {"cell": {"a": 5.083}, "sites": [["Ti", "6f", 0.2384, 0, 0.5], ["Ir", "1a", 0, 0, 0], ["Hg", "1b", 0.5, 0.5, 0.5]], "relaxed_in": "r²SCAN", "starting_structure": "a calculated one from the Open Quantum Materials Database"}, "values": {"magnetic_order": "antiferromagnetic", "kind_of_order_is_decided_in_this_method": false, "net_moment_μB_per_formula_unit": 0.0, "site_moments_μB": {"Ti": [0.28, -0.28]}, "with_spin_orbit": {"sizes_of_spin_moments_μB": {"Ti": 0.28}}, "without_it_on_the_same_k_points": {"sizes_of_spin_moments_μB": {"Ti": 0.28}}, "list_of_orders": [{"order": "the ground state's order (spins opposed in none of the Ti–Ti pairs at 2.44 Å, all at 2.64 Å and half at 3.11 Å)", "energy_meV_per_magnetic_atom": -7.2}, {"order": "spins opposed in all of the Ti–Ti pairs at 2.44 Å, none at 2.64 Å and half at 3.11 Å", "energy_meV_per_magnetic_atom": -2.7}, {"order": "spins opposed in none of the Ti–Ti pairs at 2.44 Å, none at 2.64 Å and 2/3 at 3.11 Å", "energy_meV_per_magnetic_atom": -2.3}, {"order": "no moments", "energy_meV_per_magnetic_atom": 0}]}, "ground_state": {"method": "r²SCAN", "program": "dft", "energy_above_hull_meV_per_atom": 16}, "notes_on_the_results": {"notes": ["By their coarse meshes of k-points, the list's energies can be several meV off.", "The magnetic order is undecided, since the lowest states are too close to rank with confidence. One of them has a net moment of 0.8 μB per formula unit, and the values are for another. Spins are parallel out to 2.42 Å, and opposed in all of the Ti–Ti pairs at 2.66 Å and in half at 3.11 Å. The spins form (111) layers 1.5 Å apart, two up and two down. DFT often gives a metal weak moments that the real one lacks, so this one's may not be real.", "This is the lowest state found from eight collinear starts. The list's distances and energies, per Ti, are from rougher runs with fewer k-points, on the structure relaxed from parallel spins. With the two compared states relaxed and with the full k-points, this state lies 7.9 meV per Ti below the state without moments. The list leaves out further states, from +4.0 up."]}}